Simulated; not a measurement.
{"formula": "LiSnN", "space_group": "C2/m", "property": "band gap", "method": {"name": "HSE06, without phonons or spin–orbit coupling, but for the values that name the coupling", "program": "dft", "known_error": "In our tests HSE06 closed several narrow gaps, of up to 0.3 eV, and an optical one of 0.75 eV. A zero can also be false where the real crystal has a lower symmetry."}, "notes": ["The calculation keeps the crystal's symmetry, so it could miss a gap that needs orbitals or charges to order, or atoms to pair."], "caution": "The crystal's structure or ground state is in some doubt; see the notes after the results.", "structure": {"cell": {"a": 10.877, "b": 3.217, "c": 5.551, "beta": 115.27}, "sites": [["Li", "4i", 0.1659, 0, 0.3497], ["Sn", "4i", 0.3854, 0, 0.1875], ["N", "4i", 0.235, 0, 0.757]], "relaxed_in": "r²SCAN+rVV10", "starting_structure": "a calculated one from the Alexandria database"}, "values": {"band_gap_eV": 0.0, "band_gap_with_spin_orbit_eV": 0.0}, "ground_state": {"method": "r²SCAN+rVV10", "program": "dft", "energy_above_hull_meV_per_atom": 49, "band_gap_eV": 0.0, "band_gap_with_spin_orbit_eV": 0.0, "magnetic_order": "none"}, "notes_on_the_results": {"notes": ["The bands touch, cross or nearly do, so any gap is under 0.05 eV.", "The band edges aren't followed once the gap has closed, so how far the bands overlap or have crossed is unknown.", "When HSE06 is made self-consistent with spin–orbit coupling, any gap is still under 0.05 eV.", "The remaining notes are on the crystal's structure and ground state.", "The ground state's bands, in r²SCAN+rVV10, touch or overlap only slightly, and that functional can close a real gap."]}, "run_times": {"this_property": ["HSE06 single point with band energies (6 atoms, 225 k-points, bands at 5 k-points): 20 s on 16 vCPUs (Intel Xeon).", "HSE06+SOC single point with band energies (6 atoms, 225 k-points, bands at 3 k-points): 72 s on 16 vCPUs (AMD EPYC).", "Together these used 25 vCPU-minutes."]}}